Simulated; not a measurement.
{"formula": "CaCoAs", "space_group": "P4/nmm", "property": "magnetic ground state among collinear orders", "method": {"name": "r²SCAN", "program": "dft", "known_error": "On insulators without a U in our tests, it told rightly whether a magnet has a net moment or is an antiferromagnet in 124 of 135, missed measured ordered moments by 0.4 μB on average, and gave an order to 9 of 22 that really have none. Its competing phases and elements may have used any of our builds. Put on one zero, their energies agreed within 0.13 meV per atom in nine of ten, but about one magnetic run in fifty ended in another state."}, "notes": ["The moments are spins alone, and a site's is that within a sphere whose radius is about 0.4 of its atom's shortest bond.", "r²SCAN puts the magnetic metals Cr, Fe and Co too low in energy beside many of their compounds, so one that has been made can seem unstable, most of all where that element is among its competing phases.", "r²SCAN's large moments can open a gap in a chalcogenide or pnictide of Fe, Co or Ni that is really a metal, as FeSe is, though a real gap may also be over twice as wide."], "caution": "Some of these results are doubtful; see the notes after them.", "structure": {"origin_choice": 2, "cell": {"a": 4.068, "c": 6.869}, "sites": [["Ca", "2c", 0.25, 0.25, 0.3206], ["Co", "2a", 0.75, 0.25, 0], ["As", "2c", 0.25, 0.25, 0.7935]], "relaxed_in": "r²SCAN", "starting_structure": "a calculated one from the Alexandria database"}, "values": {"magnetic_order": "antiferromagnetic", "kind_of_order_is_decided_in_this_method": true, "net_moment_μB_per_formula_unit": 0.0, "site_moments_μB": {"Co": [1.67, -1.67], "As": [0.05, -0.05, 0.0]}, "list_of_orders_from_another_structure_or_filling": [{"order": "the ground state's order (spins opposed in 1/4 of the Co–Co pairs at 2.88 Å, half at 4.07 Å and all at 6.87 Å)", "energy_meV_per_magnetic_atom": -65}, {"order": "spins opposed in half of the Co–Co pairs at 2.88 Å, all at 4.07 Å and none at 6.87 Å", "energy_meV_per_magnetic_atom": -5.5}, {"order": "spins opposed in none of the Co–Co pairs at 2.88 Å, none at 4.07 Å and all at 6.87 Å", "energy_meV_per_magnetic_atom": -0.7}, {"order": "parallel spins", "energy_meV_per_magnetic_atom": 0}, {"order": "spins opposed in all of the Co–Co pairs at 2.88 Å, none at 4.07 Å and all at 6.87 Å", "energy_meV_per_magnetic_atom": 45}]}, "ground_state": {"method": "r²SCAN", "program": "dft", "energy_above_hull_meV_per_atom": 163}, "notes_on_the_results": {"notes": ["By their coarse meshes of k-points, the list's energies can be several meV off.", "The runs in the list of orders had another structure, spin state or filling of the orbitals than the ground state, so their energies don't measure the coupling of its spins.", "Spins are opposed in 1/4 of the Co–Co pairs at 2.88 Å and in half at 4.07 Å. The spins form (112) layers 2.2 Å apart, two up and two down.", "This is the lowest state found from 18 collinear starts. The list's distances and energies, per Co, are from rougher runs with fewer k-points, on one structure close to the final one. With the two compared states relaxed and with the full k-points, this state lies 61 meV per Co below parallel spins. The list leaves out further states, from +10.7 up. In the list, the states at −5.5, −0.7, 0 and +45 are metals.", "Parallel spins gain 30 meV per Co by a distortion that changes the crystal's symmetry, to which an opposed order led, and the comparison allows for that.", "In its magnetic order, a distortion strains the crystal by up to 1.1% and shifts atoms by up to 0.04 Å, which is averaged out in the structure that is given."]}}